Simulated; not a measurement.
{"formula": "Ba2SrZn2Ga2", "space_group": "R-3m", "property": "relaxed structure and formation energy", "method": {"name": "r²SCAN+rVV10", "program": "dft", "known_error": "On layered crystals in our tests, it missed measured formation enthalpies by 0.08 eV per atom and volumes by 1.9% on average. Its competing phases and elements may have used any of our builds. Put on one zero, their energies agreed within 0.13 meV per atom in nine of ten, but about one magnetic run in fifty ended in another state."}, "notes": ["A learned potential took the relaxation's first steps, and DFT finished it. No distortion of lower symmetry was looked for, except any that an order of spins or orbitals brings, so the crystal may be unstable against one.", "The hull is built from a list of measured and predicted phases of these elements, in the same method. Most of those were relaxed by a learned potential and then loosely by DFT, which in a few left the potential's cell as it was.", "The states at the Fermi level are averaged over about 0.1 eV.", "Our list of phases has no other structure of this formula, so none was compared.", "r²SCAN+rVV10 can give a metal moments that are too large, or that the real one lacks, and can choose the wrong order."], "caution": "Some of these results are doubtful; see the notes after them.", "values": {"formation_energy_eV_per_atom": -0.364, "energy_above_hull_meV_per_atom": 24, "cohesive_energy_eV_per_atom": 2.62, "band_gap_eV": 0.0, "states_at_fermi_level_per_eV_per_atom": 0.53, "unenhanced_sommerfeld_coefficient_mJ_per_K2_per_mol_of_atoms": 1.25, "density_g_per_cm3": 4.67, "volume_Å3_per_atom": 32.15, "magnetic_order": "ferromagnetic", "kind_of_order_is_decided_in_this_method": false, "net_moment_μB_per_formula_unit": 0.3, "dimensions_of_bonding": 2, "is_polar": false, "nearest_neighbours_Å": {"Zn–Ga": 2.64, "Sr–Zn": 3.31, "Ba–Ga": 3.4}, "neighbours": {"Ba": "3 Ga at 3.40 Å and 3 Zn at 3.45 Å", "Sr": "6 Zn at 3.31 Å and 6 Ga at 3.36 Å", "Zn": "3 Ga at 2.64 Å, 3 Sr at 3.31 Å and 3 Ba at 3.45 Å", "Ga": "3 Zn at 2.64 Å, 3 Sr at 3.36 Å and 3 Ba at 3.40 Å"}, "lowest_mixture_of_other_formulas": [{"formula": "Ba8Ga7", "space_group": "P2_13", "share_of_atoms": 0.485, "formation_energy_eV_per_atom": -0.475, "structure_is_from": "the Materials Project"}, {"formula": "SrZn2", "space_group": "Imma", "share_of_atoms": 0.225, "formation_energy_eV_per_atom": -0.238, "structure_is_from": "the Materials Project"}, {"formula": "BaZn5", "space_group": "Cmcm", "share_of_atoms": 0.163, "formation_energy_eV_per_atom": -0.259, "structure_is_from": "the Materials Project"}, {"formula": "Sr8Ga7", "space_group": "P2_13", "share_of_atoms": 0.128, "formation_energy_eV_per_atom": -0.483, "structure_is_from": "the Materials Project"}], "energy_above_that_mixture_meV_per_atom": 24}, "structure": {"cell": {"a": 4.567, "c": 37.383}, "sites": [["Ba", "6c", 0, 0, 0.1131], ["Sr", "3a", 0, 0, 0], ["Zn", "6c", 0, 0, 0.387], ["Ga", "6c", 0, 0, 0.2775]], "relaxed_in": "r²SCAN+rVV10", "before_relaxation": {"source": "a calculated one from the Alexandria database", "space_group": "R-3m", "cell": {"a": 4.596, "c": 38.957}, "sites": [["Ba", "6c", 0, 0, 0.1117], ["Sr", "3a", 0, 0, 0], ["Zn", "6c", 0, 0, 0.3869], ["Ga", "6c", 0, 0, 0.2768]]}}, "notes_on_the_results": {"notes": ["The strongest bonds, judged by their lengths, form layers, and the shortest contact between those is Ba–Ba at 4.80 Å.", "The formation energy is relative to bcc Ba, fcc Sr (ferromagnetic in r²SCAN+rVV10, unlike the real metal; the moments lower that metal by about 8 meV per Sr atom), hcp Zn and α-Ga.", "The magnetic order is undecided, since no order with opposed spins was tried."]}, "run_times": {"relaxation_and_ground_state": ["The learned potential PET-MAD, first guess at the structure, which DFT may not use (7 atoms): 9 s on 4 vCPUs (Intel Xeon).", "r²SCAN+rVV10 single point, 4 runs (7 atoms): from 14 s (169 k-points, light settings) to 32 s (49 k-points, spin-polarised) on 4 vCPUs, summing to 88 s.", "r²SCAN+rVV10 relaxation, 6 runs (7 atoms): from 6 s (169 k-points, 2 steps) to 43 s (169 k-points, spin-polarised, 14 steps) on 16 vCPUs (AMD EPYC), summing to 1.9 min.", "r²SCAN+rVV10 single point with band energies (7 atoms, 432 k-points, bands at 111 k-points, spin-polarised): 20 s on 16 vCPUs (AMD EPYC).", "Together these used 43 vCPU-minutes."]}}